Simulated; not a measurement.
{"formula": "Ti2ZnN", "space_group": "R-3m", "property": "core-level shift in X-ray photoemission", "of": {"line": "Ti 2p", "reference": "titanium, in space group 194"}, "method": {"name": "r²SCAN without spin–orbit coupling, with a core electron lifted to the Fermi level on one atom in a supercell of 64 atoms, and the valence electrons relaxed (ΔSCF). Our own script subtracts the reference crystal's result", "program": "VASP 6.6.1", "known_error": "In our tests on 43 lines of metals it missed the measured shifts by 0.3 eV on average, and Pd's and Pt's in intermetallics were about 0.6 too high."}, "notes": ["A positive shift is a higher binding energy than the reference's. The initial-state part is from the level's depth in the ground state, and the screening part is positive where the hole is screened less well than in the reference. Satellites, vibrations and surfaces are left out.", "The level's depth is from the crystal's own cell, and the screening part from two runs of the supercell with the same settings, with the hole and without. There the hole's atom is a species of its own, and the others may have softer PAW files.", "The reference was calculated at its measured structure."], "structure": {"cell": {"a": 2.995, "c": 19.947}, "sites": [["Ti", "6c", 0, 0, 0.2237], ["Zn", "3a", 0, 0, 0], ["N", "3b", 0, 0, 0.5]], "relaxed_in": "r²SCAN", "starting_structure": "a calculated one from the Alexandria database"}, "values": {"binding_energy_from_the_fermi_level_eV": 454.12, "binding_energy_shift_eV": 0.32, "initial_state_part_eV": 0.29, "screening_part_eV": 0.02, "counted_from": "the Fermi level", "reference_counted_from": "the Fermi level"}, "ground_state": {"method": "r²SCAN", "program": "our DFT code", "energy_above_hull_meV_per_atom": 41, "magnetic_order": "none"}, "notes_on_the_results": {"notes": ["The remaining notes are on the crystal's structure and ground state.", "The crystal lies 41 meV per atom above another structure of this formula, one from the Materials Project in space group Cmcm."]}, "run_times": {"this_property": ["VASP, r²SCAN ground state with its core levels, 2 runs: 37 s (2 atoms, 6,776 k-points) and 74 s (4 atoms, 5,324 k-points) on 16 vCPUs (AMD EPYC).", "VASP, r²SCAN ΔSCF core-level binding energy from a ground state and a core-hole run, 2 runs: 8.3 min (36 atoms, 4×4×4 k-mesh) and 14 min (64 atoms, 32 k-points) on 16 vCPUs.", "Together these used 6.4 vCPU-hours.", "Its runs, timed or not, include those on its reference."]}}